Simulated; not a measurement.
{"formula": "Ba3Cr2S6", "space_group": "R-3c", "property": "band gap and magnetic moments under pressure", "method": {"name": "r²SCAN, from cells of slightly less and more volume with the shape and atoms relaxed, at 0 K", "program": "dft", "known_error": "In our tests of r²SCAN on nine mostly stiff crystals without moments, the gap's dE/d ln V was on average 1.0 eV from the measured one and its dE/dP 7 meV per GPa, though a soft crystal's error per GPa can be many times that, and those tests say nothing of a magnet's slopes."}, "notes": ["The remaining notes are on the crystal's structure and ground state.", "The measured crystal that matches it was made under high pressure, and may be only metastable at normal pressure.", "r²SCAN can choose the wrong magnetic order, or give one to a crystal that really has none."], "caution": "Some of these results are doubtful; see the notes after them.", "structure": {"cell": {"a": 11.91, "c": 12.81}, "sites": [["Ba", "18e", 0.3854, 0, 0.25], ["Cr", "6a", 0, 0, 0.25], ["Cr", "6b", 0, 0, 0], ["S", "36f", 0.0321, 0.1708, 0.3784]], "relaxed_in": "r²SCAN", "starting_structure": "a measured one from the Crystallography Open Database"}, "values": {"gap_slope_with_pressure_meV_per_GPa": 9.3, "gap_slope_with_log_volume_eV": -0.55, "least_direct_gap_slope_with_log_volume_eV": -0.13, "log_moment_slope_with_log_volume": 0.34, "hydrostatic_bulk_modulus_GPa": 58.4}, "ground_state": {"method": "r²SCAN", "program": "dft", "energy_above_hull_meV_per_atom": 26, "band_gap_eV": 1.29, "magnetic_order": "ferrimagnetic"}, "notes_on_the_results": {"notes": ["With 2% less and more volume (steps of 0.02 in ln V), and the shape and atoms relaxed, in the same magnetic order, the pressure changes by +1.22 and −1.12 GPa, which is a bulk modulus of 58.4 GPa. Each 1% of volume changes a by 0.33% and c by 0.33%.", "The r²SCAN gap changes by +11 meV when squeezed and by −11 meV when stretched, so dE/d ln V is −0.55 eV and dE/dP is 9.3 meV per GPa.", "The least direct gap changes by +2 meV when squeezed and by −3 meV when stretched, so its dE/d ln V is −0.13 eV and its dE/dP is 2.2 meV per GPa.", "The integral of the spin density's size, which is 0.62 μB per atom, changes by −0.68% when squeezed and by +0.67% when stretched, so d ln m/d ln V is 0.34.", "A slope of under 1 eV in the volume is within the method's error, so even its sign is unsure.", "The remaining notes are on the crystal's structure and ground state.", "Without a U, the gap in r²SCAN of a compound with moments on an open d shell can be several times too narrow."]}, "run_times": {"this_property": ["r²SCAN relaxation in a fixed cell, 5 runs (22 atoms, 108 k-points, spin-polarised): from 19 s (2 steps) to 33 s (4 steps) on 16 vCPUs (AMD EPYC), summing to 2.0 min.", "r²SCAN single point with band energies, 3 runs (22 atoms, 108 k-points, bands at 26 k-points, spin-polarised): 19 to 24 s each on 16 vCPUs (AMD EPYC), summing to 66 s.", "Together these used 49 vCPU-minutes."]}}